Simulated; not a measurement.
{"formula": "NpCl2F5", "space_group": "P-1", "property": "electric field gradients and quadrupole couplings", "method": {"name": "r²SCAN+rVV10", "program": "dft", "known_error": "In our tests on 74 crystals, none a known magnet or with a U, 83 quadrupole couplings lay typically 10% from the measured ones, but small ones can be far off, and in four salts with nearly degenerate d orbitals Fe's Mössbauer splittings were mostly 1.6 to 3 times too large."}, "notes": ["The gradients are for atoms at rest. Vzz is the tensor's principal value of largest size. A coupling is the size of eQVzz/h, for the isotope's tabulated quadrupole moment Q (Stone, IAEA, INDC(NDS)-0833, 2021). A site's number counts its element's sites in the structure's order.", "Spin–orbit coupling is left out, which can move the gradients at and beside Np. In our tests it moved some heavy elements' by next to nothing, and Bi's in Bi₂Se₃ by over half.", "The gradients are those of the magnetic state, whose order, uneven filling of the orbitals or slight distortion can give a site a gradient or an asymmetry that the structure's symmetry forbids. Where it makes a site's atoms differ, the largest is given. An NQR line leaves out the hyperfine field of that order, which would split it.", "The remaining notes are on the crystal's structure and ground state.", "A partly filled 5f shell has several states in r²SCAN, and a calculation can end in one that is up to 0.1 eV per atom above the lowest, with another gap and another ranking of the magnetic orders.", "The ground state's moments on neptunium are the spins alone, without the orbital moments that spin–orbit coupling brings. The real moments on neptunium, and their order, may be quite different, or they may vanish.", "r²SCAN puts the filled 5f levels of neptunium too high and the empty ones too low, so the real gap may be much wider than r²SCAN's, as it was by 1.5 to 2 eV in our tests of three dioxides.", "r²SCAN+rVV10 can choose the wrong magnetic order, or give one to a crystal that really has none."], "caution": "The crystal's structure or ground state is in some doubt; see the notes after the results.", "structure": {"cell": {"a": 4.52, "b": 4.99, "c": 7.761, "alpha": 100.09, "beta": 84.4, "gamma": 63.28}, "sites": [["Np", "1a", 0, 0, 0], ["Cl", "2i", 0.2511, 0.4114, 0.4681], ["F", "1d", 0.5, 0, 0], ["F", "2i", 0.0123, 1.0636, 0.7535], ["F", "2i", 0.2469, 0.5415, -0.112]], "relaxed_in": "r²SCAN+rVV10", "starting_structure": "a calculated one from the Alexandria database"}, "values": {"sites": {"Np": {"Vzz_1e21_V_per_m2": null}, "Cl": {"Vzz_1e21_V_per_m2": 53.8, "asymmetry": 0.07, "Vzz_axis": "towards a neighbouring Cl", "isotope": "35Cl", "quadrupole_coupling_size_MHz": 106, "highest_NQR_line_MHz": 53.1}, "F1": {"Vzz_1e21_V_per_m2": 7.87, "asymmetry": 0.4}, "F2": {"Vzz_1e21_V_per_m2": 5.98, "asymmetry": 0.5}, "F3": {"Vzz_1e21_V_per_m2": 5.87, "asymmetry": 0.6}}}, "ground_state": {"method": "r²SCAN+rVV10", "program": "dft", "energy_above_hull_meV_per_atom": 48, "magnetic_order": "antiferromagnetic", "kind_of_order_is_decided_in_this_method": false}, "notes_on_the_results": {"notes": ["In 10²¹ V/m², Vzz comes out as +27.7 (asymmetry 0.20) at Np. That isn't given as a value, since the f shell may be partly filled, and this calculation can't be relied on for which of its orbitals are filled.", "By Löwdin's projections, Cl's p orbital along the axis of Vzz holds 1.08 electrons, and the two across it 1.96 each on average. These counts move charge from anions to cations, so they compare only between sites with like neighbours, and to about 0.03 electron. In our tests such counts followed large changes of a gradient, but not always those of about 10%.", "The remaining notes are on the crystal's structure and ground state.", "The crystal's relaxation moved far from the starting structure.", "The magnetic order is undecided, since the lowest states are too close to rank with confidence."]}, "run_times": {"this_property": ["r²SCAN+rVV10 single point with electric field gradients, 2 runs (16 atoms, 160 k-points, spin-polarised): 2.4 to 7.0 min each on 16 vCPUs (Intel Xeon).", "r²SCAN+rVV10 single point, 2 runs (16 atoms, 160 k-points, spin-polarised): 84 s to 7.8 min each on 16 vCPUs (Intel Xeon).", "Together these used 5.0 vCPU-hours."]}}